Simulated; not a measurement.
{"formula": "Ca2Ni3RuGe4", "space_group": "P-4m2", "property": "plasma frequency and Fermi velocity", "method": {"name": "r²SCAN", "program": "The DFT code and BoltzTraP2 26.3.1", "known_error": "In our tests on 28 metals, its plasma frequencies missed the measured ones by 13% in the median and were mostly too high, most of all in the magnets Fe and FeSn, at 1.7 and 2.6 times the measured."}, "notes": ["BoltzTraP2 interpolated the bands from 135 irreducible k-points. The sums over the Fermi surface are at 300 K, without spin–orbit coupling. The plasma frequency is Drude's, unscreened. All electrons are taken to have one mean free path λ, which isn't calculated. Correlations that make electrons heavier are left out."], "structure": {"cell": {"a": 4.052, "c": 9.998}, "sites": [["Ca", "2g", 0, 0.5, 0.2554], ["Ni", "1a", 0, 0, 0], ["Ni", "2g", 0, 0.5, 0.6265], ["Ru", "1b", 0.5, 0.5, 0], ["Ge", "1c", 0.5, 0.5, 0.5], ["Ge", "1d", 0, 0, 0.5], ["Ge", "2g", 0, 0.5, 0.8673]], "relaxed_in": "r²SCAN", "starting_structure": "a calculated one from the Alexandria database"}, "values": {"plasma_frequency_eV": 4.15, "rms_fermi_velocity_1e5_m_per_s": 5.18, "resistivity_times_mean_free_path_1e-16_ohm_m2": 15.8, "lowest_plasma_frequency_eV": 3.28, "highest_plasma_frequency_eV": 4.52, "resistivity_times_mean_free_path_along_best_axis_1e-16_ohm_m2": 13.0, "resistivity_times_mean_free_path_along_worst_axis_1e-16_ohm_m2": 27.9}, "ground_state": {"method": "r²SCAN", "program": "dft", "energy_above_hull_meV_per_atom": 14, "magnetic_order": "none"}, "notes_on_the_results": {"notes": ["The plasma frequency is 4.52 eV in the ab plane and 3.28 along c, with a root mean square of 4.15. On their own k-mesh, these sums have 0.40 states per eV and atom at the Fermi level.", "The resistivity times λ is 13.0 × 10⁻¹⁶ Ω m² in the ab plane and 27.9 along c, with a harmonic mean of 15.8."]}, "run_times": {"this_property": ["r²SCAN single point with band energies (10 atoms, 256 k-points, bands at 56 k-points): 25 s on 4 vCPUs (AMD EPYC).", "r²SCAN single point with band energies, 2 runs (10 atoms, 256 k-points): 17 s (bands at 135 k-points) and 30 s (bands at 320 k-points) on 16 vCPUs (AMD EPYC).", "BoltzTraP2, band interpolation and Boltzmann transport, 2 runs (10 atoms, 7 bands): 7 s (56 irreducible k-points) and 8 s (135 irreducible k-points) on 4 vCPUs (AMD EPYC).", "Together these used 15 vCPU-minutes."]}}